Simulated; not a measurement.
{"property": "core-level binding energies and their shifts (XPS)", "surface": "amorphous Al₂O₃ with 7.2 OH per nm²", "species": "RuCp2 (bis(cyclopentadienyl)ruthenium), adsorbed whole. No atom of it is within bonding distance of the surface, and it has no ordinary hydrogen bond.", "structure_from": "r²SCAN+rVV10 in our DFT code relaxed it, after a search with a learned potential. It's the lowest structure found in which the adsorbate stays whole, and its reactions, which may lead lower, weren't searched for. In that functional it lies at -0.87 eV from the clean slab and the free adsorbate.", "series": ["Core levels after adsorption of compounds of Ru on amorphous Al₂O₃ with 7.2 OH per nm², changing the ligands", "Core levels after adsorption of the compounds MCp2 on amorphous Al₂O₃ with 7.2 OH per nm², changing the central atom M", "Core levels after adsorption of RuCp2 on hydroxylated amorphous oxides, changing the oxide", "Core levels after adsorption of RuCp2 on hydroxylated Al₂O₃, changing its form and face", "Core levels after adsorption of RuCp2 on amorphous Al₂O₃, changing how the surface is ended"], "slab": "The slab was cut from a glass that the learned potential PET-MAD-S 1.6 quenched from the melt, and that r²SCAN+rVV10 relaxed to zero stress. Its lower part is held, and carries three split water molecules. That potential placed the water, and annealed the slab, and r²SCAN+rVV10 then chose among several forms. Here its cell has 36 Al, 61 O, 24 H, Ru and 10 C in all, on 1.11 nm², which makes 0.90 of the added species per nm². This is one patch of 1.1 nm² of one glass, whose sites differ from each other and from other patches'. The clean face is metastable, as a rearranged form of a slab of 111 atoms lies about 1.0 eV lower in r²SCAN+rVV10.", "definition": "A binding energy is the energy that takes one electron out of that atom's core shell, with the other electrons relaxed and the nuclei held, as in the main line of an X-ray photoelectron spectrum (XPS). It counts from the clean face's vacuum level, with the substrate's own lines held where they are on the clean face, as spectra are aligned in practice. A measured spectrum counts from the sample's Fermi level, and so lies several eV lower, so it's the distances between the lines here, the substrate's included, that compare with one. A shift is this line less the other, so that a positive one is a higher binding energy. Its initial-state part is the change in the depth of the shell's Kohn–Sham level without a hole, and its final-state part is the rest, which is negative where the hole is better screened. Satellites, multiplets and vibrations are left out.", "method": "Plane-wave PAW DFT in VASP 6.6.1, in r²SCAN, HSE06 and PBEsol, all on that one structure, with a cutoff of 450 eV, real-space projectors, Gaussian smearing of 0.05 eV, the Γ point, and the Coulomb kernel cut off across the vacuum. The PAW files are Al_GW, O, H, Ru and C. Each energy is the difference of two self-consistent total energies, with and without the hole (ΔSCF). The hole is spherical and has no spin, and the rest of the core is frozen. The runs have no spin. The electron leaves the slab. Our own classical correction turns the thin slab, with a hole in every cell, into a thick solid with one hole. It treats the hole as a charge in a layered dielectric (after Komsa and Pasquarello, Phys. Rev. Lett. 110, 095505, 2013), whose permittivity is the slab's own answer to a field in r²SCAN. With a hole the bands' fillings are held, with few or no empty bands, so VASP's warnings of too few bands and of their order are expected. The energy is minimised until a step gains under 3 meV, or for at most 16 steps (twice, if those still gain over 30), in PBEsol from the ground state's orbitals, and then in each other functional from the last one's. That aims at the state which grows out of the ground state, though where the hole pulls an empty level down, electrons can drift into it. Charges are Bader's, from critic2, and count the hole's own. They're only a rough guide to a shift, since a hole makes its atom's basin swell, and the border between two atoms of one element moves easily. So a species' gain of Bader electrons overstates what the hole draws from the slab, most of all where its atom is bonded to the surface. A bond here is a distance within about 0.4 Å of the sum of two covalent radii.", "scale": "The calculation gives only differences, so each functional is made to match one measured line of each element, which no shift depends on: Ru 3d5/2 at 280 eV from the Fermi level in ruthenium (as given by the X-Ray Data Booklet), with HSE06 made to match r²SCAN on RuCp2 gas instead; C 1s at 290.84 eV in CH4 gas (as given by Wang and Chong, 2025); Al 2p3/2 at 72.7 eV from the Fermi level in aluminium (as given by Preobrajenski et al., 2021), with HSE06 made to match r²SCAN on AlCl3 gas instead; O 1s at 539.9 eV in H2O gas (as given by Ozaki et al., 2016). ", "known_errors": "Our lab check was on OH, water and small molecules on oxides, half of them on TiO₂. r²SCAN missed 14 measured shifts between two lines of one element in one sample by 0.30 eV on average, or 11% of their mean size (HSE06 by 0.31 eV and PBEsol by 0.29 eV), and by 1.1 at most, and had the right sign in 14 of the 14 of 0.2 eV or more. It missed 4 distances between lines of unlike elements by 0.34 eV on average, or 0.16% (HSE06 by 0.26 eV and PBEsol by 0.53 eV), and by 0.5 at most. That met our own marks. It had no case like this one, with such a species on this sort of substrate, so these values' errors may be larger. A transition metal's own line in a compound is less sure: r²SCAN missed 6 measured shifts of Ti, Cr, Fe and Co between gases by 0.45 eV on average, or 18% (HSE06 by 0.30 eV). The scale of Ru and Al is set in a metallic crystal, and carries over to other materials less well. On such scales r²SCAN's binding energies of gases were off from measurements by -0.1 to +0.1 eV for Sn, -1.2 to -0.3 eV for Ti, -1.1 to -0.3 eV for Cr, +0.3 to +0.4 eV for Fe and +0.2 to +0.9 eV for Co (at most 0.3%), and no other element was tested. A distance between such a line and another element's has that error too, and shifts between like compounds should be surer. On the molecules by which we chose the PAW files, r²SCAN's shifts differed on average from those of all-electron PySCF, whose whole core relaxes, by 0.34 eV for Ru (5%; 3 molecules; 0.07 eV in the final-state part alone), 0.05 eV for C (1%; 10 molecules; 0.03 eV in the final-state part alone), 0.15 eV for Al (6%; 6 molecules; 0.09 eV in the final-state part alone) and 0.03 eV for O (2%; 8 molecules; 0.05 eV in the final-state part alone). In tests on a few insulators and semiconductors, a line moved by 0.03 eV on average and 0.16 at most with the holes twice as far apart, at the same coverage (21 holes, in PBEsol); by 0.03 eV on average and 0.10 at most with a thicker slab (9 holes, in PBEsol); by 0.01 eV on average and 0.08 at most with a finer k-mesh (15 holes, in PBEsol); by 0.03 eV on average and 0.13 at most with a cutoff of 600 eV and exact projectors (9 holes, in r²SCAN). Between our thin slabs of one compound, the distance of the substrate's own lines from each other varies by up to about 0.4 eV (0.7 in SrTiO₃). No shift of a surface species from a free molecule was checked against measurements, and such a one also has the error of the face's vacuum level. The lines are for this coverage, and include the field of the species in the other cells. In three PBEsol tests outside metals, a quarter of the coverage moved a line by 0.14 to 0.37 eV, or 14 to 27% of the species' change to the vacuum level. A line also depends on its structure: bonds 0.02 Å shorter moved one molecule's Hf 4f by 0.22 eV.", "substrate": {"about": "Its own lines are of a hole on one atom near the clean slab's middle, which is only 5 Å under its outermost atoms, moved by their initial-state shifts to the mean of that element's atoms there.", "binding_energy_eV": {"Al 2p3/2": {"r²SCAN": 79.2, "HSE06": 79.16, "PBEsol": 78.93}, "O 1s": {"r²SCAN": 536.03, "HSE06": 535.99, "PBEsol": 536.04}}, "standard_deviation_of_those_atoms'_levels_in_r²SCAN_eV": {"Al": 0.38, "O": 0.44}, "electronic_permittivity_in_the_slab's_middle_in_r²SCAN": 2.8, "change_of_the_vacuum_level_from_the_clean_face's_in_r²SCAN_eV": -0.16}, "lines": [{"line": "Ru 3d5/2", "atom": "Ru1", "which_is": "Ru in RuCp2 (which has no bond to the surface), bonded to 10 C", "atoms_like_it_with_itself": 1, "bond_lengths_ang": {"C": "2.17 to 2.19"}, "height_over_the_clean_face's_outermost_heavy_atom_ang": 1.5, "binding_energy_eV": {"r²SCAN": 285.25, "HSE06": 285.24, "PBEsol": 285.14}, "shifts": [{"from": "free RuCp2's Ru bonded to 10 C", "eV": {"r²SCAN": -0.52, "HSE06": -0.52, "PBEsol": -0.58}, "initial-state_part_in_r²SCAN_eV": 0.21, "final-state_part_in_r²SCAN_eV": -0.73}], "in_r²SCAN": {"bader_charge_without_and_with_the_hole_e": [0.6, 0.39], "species'_gain_of_bader_electrons_with_the_hole": 0.06, "correction_for_the_hole's_images_already_included_eV": 3.2}}, {"line": "C 1s", "atom": "C2", "which_is": "C in RuCp2 (which has no bond to the surface), bonded to H, 2 C and Ru", "atoms_like_it_with_itself": 10, "bond_lengths_ang": {"H": [1.08], "C": [1.43, 1.43], "Ru": [2.18]}, "height_over_the_clean_face's_outermost_heavy_atom_ang": 0.2, "binding_energy_eV": {"r²SCAN": 289.42, "HSE06": 289.49, "PBEsol": 289.48}, "shifts": [{"from": "free RuCp2's C bonded to H, 2 C and Ru", "eV": {"r²SCAN": -0.67, "HSE06": -0.68, "PBEsol": -0.74}, "initial-state_part_in_r²SCAN_eV": 0.16, "final-state_part_in_r²SCAN_eV": -0.83}], "in_r²SCAN": {"bader_charge_without_and_with_the_hole_e": [-0.13, -1.23], "species'_gain_of_bader_electrons_with_the_hole": 0.06, "range_of_the_like_atoms'_initial-state_shifts_from_this_one_eV": [-0.06, 0.11], "correction_for_the_hole's_images_already_included_eV": 3.15}}], "agreement_of_the_functionals": {"shifts_whose_sign_they_agree_on": 2, "shifts_whose_sign_they_disagree_on": 0, "their_mean_span": "0.07 eV, or 11% of the shifts' mean size"}, "structure": {"about": "In Å, with z along the outward normal. The atoms with lines are numbered, and the rest of the species and the slab's nearest atoms follow.", "cell_ang": [[10.363, 0.0, 0.0], [-0.074, 10.699, 0.0], [0.0, 0.0, 26.0]], "atoms": ["Ru1 0.00 0.00 0.00", "C2 0.21 -1.73 -1.31", "C -0.83 1.37 1.48", "C -1.85 1.05 0.53", "C -1.40 1.50 -0.76", "C -0.11 2.08 -0.59", "C 0.24 2.01 0.79", "H -0.87 1.16 2.54", "H -2.79 0.56 0.73", "H -1.97 1.43 -1.68", "H 0.51 2.49 -1.38", "H 1.16 2.37 1.23", "C -0.17 -2.18 -0.01", "C 0.85 -1.79 0.91", "C 1.86 -1.10 0.18", "C 1.47 -1.06 -1.20", "H -1.08 -2.72 0.22", "H 0.85 -1.99 1.97", "H 2.76 -0.67 0.60", "H 2.00 -0.57 -2.00", "H -0.36 -1.86 -2.21", "H -0.26 4.43 -1.40", "H -2.42 -0.82 -1.23", "H -6.41 -1.89 -1.71", "O 0.51 2.96 -3.87", "O 2.10 -1.71 -4.29", "O -2.43 1.87 -4.22", "O -0.33 0.11 -3.99", "O 3.06 1.08 -3.84", "O -0.02 5.07 -2.07", "H 0.86 6.51 -2.89", "H -1.72 -0.38 -4.11", "O -3.27 -1.24 -1.42", "Al 0.53 -1.04 -4.96", "O -5.75 -2.09 -2.37", "Al -0.71 1.73 -4.45", "Al 3.05 -0.29 -5.00", "O -4.49 3.10 -2.81", "O 0.89 6.38 -3.86", "O -0.67 -2.20 -5.44", "O -4.69 0.49 -3.40", "Al -0.15 4.72 -3.81", "O -2.67 -0.72 -4.40", "Al 2.15 2.52 -4.43", "O -2.02 4.41 -3.59"]}, "run_times": ["the ground state of a slab in VASP, in PBEsol and then r²SCAN and then HSE06, with its answer to a field (132 atoms): 1,188 s on 16 vCPUs (Intel Xeon).", "a core hole of a slab in VASP, in PBEsol and then r²SCAN and then HSE06, 2 runs (132 atoms): 632 to 1,072 s each on 16 vCPUs (AMD EPYC, Intel Xeon)."]}